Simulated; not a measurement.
{"formula": "Ir4Ge5", "space_group": "P-4c2", "property": "point defect", "of": {"defect": "Ge vacancy", "site": ["Ge", "8j", 0.1961, 0.341, 0.4445]}, "method": {"name": "DD-RSH-CAM supercell at one k-point, with the atoms held where r²SCAN left them after a search in PBEsol, and corrected for its size", "program": "VASP 6.6.1, with our DFT code for the band gap and the permittivities, and pydefect 0.10.1 for the correction", "known_error": "This sort of defect wasn't checked systematically, but donors' levels deeper than 0.1 eV were 0.4 eV from measured ones on average, and anion vacancies' 0.2 eV."}, "notes": ["Those differ slightly, which adds to the error of any difference between the runs, and can by itself fail a check.", "The remaining notes are on the crystal's structure and ground state.", "In an intermetallic compound, boride, carbide or silicide of a transition metal, the gap in r²SCAN can be too wide as well as too narrow."], "caution": "Some of these results are doubtful; see the notes after them.", "structure": {"cell": {"a": 5.643, "c": 18.365}, "sites": [["Ir", "2a", 0, 0, 0.25], ["Ir", "2c", 0, 0, 0], ["Ir", "4h", 0.5, 0.5, 0.1361], ["Ir", "4i", 0, 0.5, 0.0557], ["Ir", "4i", 0, 0.5, 0.3237], ["Ge", "4e", 0.3222, 0.3222, 0.25], ["Ge", "8j", 0.1465, 0.2252, 0.6448], ["Ge", "8j", 0.1961, 0.341, 0.4445]], "relaxed_in": "r²SCAN", "starting_structure": "a calculated one from the Materials Project"}, "values": {"host_band_gap_eV": 0.2, "stable_charges": null, "transition_levels": [{"charges": "0/-1", "above_valence_band_eV": null, "below_conduction_band_eV": null}, {"charges": "-1/-2", "above_valence_band_eV": null, "below_conduction_band_eV": null}, {"charges": "-2/-3", "above_valence_band_eV": null, "below_conduction_band_eV": null}, {"charges": "-3/-4", "above_valence_band_eV": null, "below_conduction_band_eV": null}]}, "ground_state": {"method": "r²SCAN", "program": "our DFT code", "energy_above_hull_meV_per_atom": 0, "magnetic_order": "none"}, "notes_on_the_results": {"notes": ["The perfect crystal gains by a distortion that a defect or a carrier set off in another calculation, so it is probably unstable at 0 K, and these numbers are for the undistorted form.", "Charges from +2 to −4 were calculated, in a supercell of 144 atoms whose images lie 11.3 Å apart. There, at one mean-value k-point, away from Γ, VASP relaxed 13 defect structures with PBEsol, and then, with r²SCAN, the best at each charge that the defect held. A relaxation stops, often at its first step in the second functional, once it is predicted to gain under 4 meV more in the first or 8 meV in the second, and that gain is counted. One that runs out of steps may have up to 50 meV left. The size correction (after Kumagai and Oba) uses a static permittivity taken as 79 to over 200 by axis. In our DFT code's perturbation theory with r²SCAN a polar vibration is imaginary, at 36i cm⁻¹, perhaps only for want of k-points, and that vibration is taken as real and very soft. That functional gives this crystal a direct gap of only 0.33 eV, so the permittivity is a rough one, from a coarse k-mesh that avoids the points of high symmetry. Of three sites it is on the one that is lowest at a charge of 0, by 0.15 and 0.23 eV in PBEsol. Its other charges were started only there, and on another site its levels may differ.", "VASP then ran DD-RSH-CAM on one of the defect's structures and on the perfect cell, with the atoms held. Those are the states that were stable in r²SCAN or might become so, and the hybrid hasn't tested any other charge. The valence-band top is the perfect cell's highest level, moved by r²SCAN's step from its k-point to the true top, and the gap of 0.2 eV is DD-RSH-CAM's by our DFT code. These values leave out spin–orbit coupling, which narrows the ground state's gap by 0.02 eV. DD-RSH-CAM's share of exact exchange falls from 100% at short range to 4% at long range, which is the inverse of the crystal's electronic permittivity, and is half way between at 0.3 Å. Where a band edge is made of d levels whose shell isn't full, DD-RSH-CAM's gap can be far too wide: by 1 to 3 eV in the monoxides from MnO to NiO (Liu et al., 2020, J. Phys.: Condens. Matter 32, 015502). In our tests it is 0.7 eV too wide in TiO₂, whose shell is empty, and in LiCoO₂, whose cobalt has no moment, it is 6.5 eV where HSE06 gives 4.2.", "As the Fermi level rises through the gap, the defect's charge seems to go from 0 to −1, then −2, then −3, then −4. (0/−1) isn't settled: at a charge of 0, a further hole may well be held like the one before it, but this method can't show by how much. (−1/−2) isn't settled: at a charge of −1, a further hole may well be held like the one before it, but this method can't show by how much. (−2/−3) isn't settled: at a charge of −2, a further hole may well be held like the one before it, but this method can't show by how much. (−3/−4) isn't settled: at a charge of −3, its hole might trap itself in so polar a crystal, and no distortion that would trap it was calculated. It isn't known whether the defect can turn positive.", "Counting from the valence-band top, the study from r²SCAN's energies, in HSE06's gap of 0.4 eV, has (0/−1) not settled; (−1/−2) not settled; (−2/−3) not settled; (−3/−4) not settled. Not all of that study's levels are settled.", "At a charge of −4, its 5 nearest Ir (at first 2.44 to 2.64 Å away) move by up to 0.3 Å outwards and 0.1 Å inwards, and its nearest Ge (at first 2.85 Å away) moves about 0.15 Å inwards.", "The remaining notes are on the crystal's structure and ground state.", "Learned potentials relaxed some other structures of this formula and put them higher, and DFT didn't calculate them, so one may still be lower.", "The ground state's band edges weren't searched for again with spin–orbit coupling, so its gap with that may be too wide."]}, "run_times": {"this_property": ["Our DFT code, r²SCAN DFPT permittivity and Born charges with their ground state (36 atoms, 64 k-points, 320-point k-mesh for the density and further k-points of its own for the field's response): 7.8 min on 16 vCPUs (AMD EPYC).", "Our DFT code, RPA@r²SCAN dielectric matrix at one q-point with its ground state (36 atoms, 2 k-points, 2,440 empty bands, 100 eV screening cutoff): 2.3 min on 16 vCPUs (AMD EPYC).", "Our DFT code, DD-RSH-CAM single point (36 atoms, 18 k-points): 7.7 min on 16 vCPUs (AMD EPYC).", "Our DFT code, DD-RSH-CAM's screened stand-in single point with band energies, 4 runs (36 atoms, 18 k-points): from 5.8 min (bands at 2 k-points) to 11 min (bands at 10 k-points) on 32 vCPUs (AMD EPYC), summing to 33 min.", "Our DFT code, r²SCAN single point (36 atoms, 16 k-points): 34 s on 4 vCPUs (AMD EPYC).", "Our DFT code, HSE06 single point with band energies, 2 runs (36 atoms, 18 k-points): 4.2 min (bands at 2 k-points) and 5.1 min (bands at 3 k-points) on 32 vCPUs.", "Our DFT code, r²SCAN single point with band energies (36 atoms, 36 k-points, bands at 4 k-points): 79 s on 4 vCPUs (Intel Xeon).", "Our DFT code, r²SCAN DFPT permittivity and Born charges with their ground state (36 atoms, 16 k-points): 19 min on 16 vCPUs (AMD EPYC).", "Our DFT code, r²SCAN DFPT Γ-point phonons with their ground state (36 atoms, 16 k-points): 3.2 h on 16 vCPUs (AMD EPYC).", "pydefect, finite-size charge corrections, 11 runs: 3 to 5 s each on 4 vCPUs, summing to 39 s.", "Its runs, timed or not, include those on the perfect crystal, and the semilocal search for the defect's structures."]}}